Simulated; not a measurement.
{"formula": "YRh2Zn", "space_group": "P4/mmm", "property": "Bader charges", "method": {"name": "r²SCAN, with Bader's analysis of the density", "program": "our DFT code", "known_error": "In our tests on over 100 crystals, our DFT code's and VASP's mean charges of an element differed by 0.01 e in the median, and by about 0.3 e at most, in perchlorates, where our DFT code's match a calculation with all the electrons."}, "notes": ["A Bader charge is not an oxidation state: in a salt it's usually smaller, and in an alloy it also counts how the atoms share the space.", "Our own script averages the atoms' charges, and gives any maximum of the density on a bond between two like atoms of a non-metal or metalloid to those atoms.", "Electrons between the atoms, as in an electride, count as an atom's unless the density has a maximum there."], "structure": {"cell": {"a": 4.273, "c": 3.564}, "sites": [["Y", "1a", 0, 0, 0], ["Rh", "2e", 0, 0.5, 0.5], ["Zn", "1c", 0.5, 0.5, 0]], "relaxed_in": "r²SCAN", "starting_structure": "a calculated one from the Open Quantum Materials Database"}, "values": {"mean_charges_e": {"Y": 1.6, "Rh": -0.88, "Zn": 0.16}, "mean_basin_volumes_Å3": {"Y": 12.8, "Rh": 19.4, "Zn": 13.4}}, "ground_state": {"method": "r²SCAN", "program": "our DFT code", "energy_above_hull_meV_per_atom": 14, "magnetic_order": "none"}, "run_times": {"this_property": ["Our DFT code, r²SCAN single point with Bader charges (4 atoms, 3,146 k-points): 18 s on 4 vCPUs (AMD EPYC)."]}}